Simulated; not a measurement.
{"formula": "BaTiO3", "space_group": "P4mm", "property": "a dopant's or impurity's charge states, levels and formation energy", "of": {"defect": "Mn on Ba's site"}, "series": ["Guests on Ba's site in BaTiO3 (P4mm)", "Mn on Ba's site in different crystals"], "results": {"r²SCAN": {"method": {"name": "r²SCAN supercell at one k-point, searched from several starting structures in PBEsol, corrected for its size, and set against HSE06's band edges", "program": "VASP 6.6.1 for the supercells and the alignment of the band edges, and our DFT code for the host's permittivities, gap in HSE06 and competing phases, with our own scripts for the search, the relaxations and the size correction", "known_error": "As it's run here, against 45 measured levels of 3d metals on a site (19 in Si or Ge), this method was 0.21 eV off on average, or 17% of the gap (101% at worst), and mostly too high, where guessing mid-gap is 24% off. Any that it didn't find in the gap (8) count as at its edge. That missed our pass mark, since it often mistook the change from one guest to another. As it's run here, 30 levels of 3d metals were 0.19 eV from measured ones on average, or 22% of their mean depth, and mostly too high. Any that it didn't find in the gap (1) count as at its edge. The tests of the method as it's run here weren't blind: the calculation, and our rules for which values count, were refined after results on those cases had been seen, though nothing was fitted to them. With earlier builds and no larger supercell, a blind test passed our mark on 28 levels of Ti to Cu, nearly all in tetrahedral semiconductors, whose depths were 0.18 eV from measured ones on average (21% of the mean depth), though both in gaps of over 3.5 eV were 0.8 eV too high. Formation energies were checked only for 8 interstitial 3d metals in Si, and were 0.43 eV (16%) from measured ones on average, and mostly too low.", "formation_energies": "They are VASP's, all lowered by 0.06 eV, which is our DFT code's difference from it on single points at a charge of +1, each with its own elements. That is because VASP's PAW files here are lighter."}, "values": {"host_band_gap_in_HSE06_eV": 3.31, "stable_charges": [2, 1, 0], "further_charges_may_be_stable": true, "transition_levels": [{"charges": "+2/+1", "above_valence_band_eV": 0.34, "below_conduction_band_eV": 2.97}, {"charges": "+1/0", "above_valence_band_eV": null, "below_conduction_band_eV": null}], "formation_energy_with_fermi_level_at_valence_band_top_eV": {"+2": -1.61, "+1": -1.27, "0": null}, "formation_energy_with_fermi_level_in_mid_gap_eV": 0.39, "growth_for_these_energies": {"favours_the_defect": "most", "chemical_potentials_from_elements_at_0_K_eV": {"Mn": -1.56, "Ba": -4.28}, "in_equilibrium_with": ["solid MnTiO₃ from the Materials Project"]}, "unpaired_electrons": {"+2": 3, "+1": 4}}, "bader_charges": {"method": "Bader's partition of r²SCAN's density in our DFT code, on VASP's structures and spins, in units of e. They are usually much smaller than formal charges.", "by_the_cell's_charge": {"+2": {"guest": 1.82, "atom_that_it_replaces": 1.57, "nearest_neighbours": [{"element": "O", "count": 4, "mean_charge": -1.19, "in_the_perfect_crystal": -1.3}]}, "+1": {"guest": 1.71, "atom_that_it_replaces": 1.57, "nearest_neighbours": [{"element": "O", "count": 4, "mean_charge": -1.27, "in_the_perfect_crystal": -1.3}]}}}, "second_code": {"method": "Our DFT code repeated the stable states in r²SCAN as single points on VASP's structures and spins, with its own PAW files and its own energies of the elements. It then searched each for a lower electronic state, with the spin free and the atoms held. The structures, the band edges, any change in a larger supercell and any hydrogen-like estimate are taken from the first calculation, so those aren't checked.", "levels_above_valence_band": {"(+2/+1)": {"VASP_eV": 0.34, "dft_eV": 0.4}}, "formation_energy_from_the_elements_in_mid_gap": {"VASP_eV": 3.17, "dft_eV": 3.11, "difference_as_percent": -2.0}, "search_by_charge": {"+2": "It found no state more than 0.05 eV lower.", "+1": "It found no state more than 0.05 eV lower."}}}, "HSE06": {"method": {"name": "HSE06 supercell at one k-point, with the atoms relaxed from where r²SCAN left them after a search in PBEsol, and also from where the other hybrid did, and corrected for its size", "program": "Our DFT code, after the semilocal runs in VASP 6.6.1, with our own scripts for the search, the relaxations and the size correction", "known_error": "As it's run here, against 45 measured levels of 3d metals on a site (19 in Si or Ge), this method was 0.18 eV off on average, or 16% of the gap (101% at worst), where guessing mid-gap is 24% off. Any that it didn't find in the gap (7) count as at its edge. That missed our pass mark, since it often mistook the change from one guest to another. As it's run here, 30 levels of 3d metals were 0.18 eV from measured ones on average, or 21% of their mean depth. Any that it didn't find in the gap (5) count as at its edge. The tests of the method as it's run here weren't blind: the calculation, and our rules for which values count, were refined after results on those cases had been seen, though nothing was fitted to them."}, "values": {"host_band_gap_eV": 3.35, "stable_charges": [1, 0, -1], "transition_levels": [{"charges": "+1/0", "above_valence_band_eV": 2.23, "below_conduction_band_eV": 1.12}, {"charges": "0/-1", "above_valence_band_eV": 3.28, "below_conduction_band_eV": 0.07}], "capture_of_a_carrier": {"charge_before": 0, "captures": "hole", "zero_phonon_line_eV": 2.23, "relaxation_energy_eV": 1.97, "mean_phonon_energy_meV": 41, "huang_rhys_factor": 48.6, "classical_barrier_to_nonradiative_capture_eV": 0.01, "emission_peak_if_radiative_eV": null, "emission_width_at_300_K_eV": null}}}, "DD-RSH-CAM": {"method": {"name": "DD-RSH-CAM supercell at one k-point, with the atoms relaxed from where r²SCAN left them after a search in PBEsol, and also from where the other hybrid did, and corrected for its size", "program": "Our DFT code, after the semilocal runs in VASP 6.6.1, with our own scripts for the search, the relaxations and the size correction", "known_error": "As it's run here, against 42 measured levels of 3d metals on a site (19 in Si or Ge), this method was 0.23 eV off on average, or 19% of the gap (89% at worst), where guessing mid-gap is 24% off. Any that it didn't find in the gap (7) count as at its edge. That missed our pass mark, since it often mistook the change from one guest to another. It gave no value for 3 more. As it's run here, 27 levels of 3d metals were 0.44 eV from measured ones on average, or 51% of their mean depth. We count that as a miss. Any that it didn't find in the gap (7) count as at its edge. It gave no value for 3 more, which may be the harder ones. The tests of the method as it's run here weren't blind: the calculation, and our rules for which values count, were refined after results on those cases had been seen, though nothing was fitted to them."}, "values": {"host_band_gap_eV": 4.31, "stable_charges": [2, 1, 0, -1], "transition_levels": [{"charges": "+2/+1", "above_valence_band_eV": 0.24, "below_conduction_band_eV": 4.07}, {"charges": "+1/0", "above_valence_band_eV": 2.25, "below_conduction_band_eV": 2.07}, {"charges": "0/-1", "above_valence_band_eV": 3.56, "below_conduction_band_eV": 0.76}], "capture_of_a_carrier": {"charge_before": 0, "captures": "hole", "zero_phonon_line_eV": 2.25, "relaxation_energy_eV": 1.94, "mean_phonon_energy_meV": 37, "huang_rhys_factor": 52.1, "classical_barrier_to_nonradiative_capture_eV": 0.01, "emission_peak_if_radiative_eV": null, "emission_width_at_300_K_eV": null}}}}, "formation_energy_from_the_elements_in_mid_gap": {"about": "The guest comes from its element at 0 K, and any atom that it replaces returns to its own, so no compound limits their chemical potentials. The Fermi level is in the middle of HSE06's gap, and each method has its own lowest charge there. The elements have r²SCAN's structures and magnetic orders in each method, but for weak moments and moves worth under 0.05 eV, and any change that r²SCAN found in a larger supercell is added in each. Unless it's noted otherwise, the r²SCAN and rev-vdW-DF2 values are VASP's, shifted by our DFT code's difference from it on single points in r²SCAN. The HSE06 value comes from the same code and supercells as its levels, with no dispersion forces. The rev-vdW-DF2 value comes from single points in VASP on r²SCAN's structures and spins, at each charge within 0.5 eV of the lowest in r²SCAN. HSE06's and rev-vdW-DF2's formation energies haven't been checked against measurements. HSE06's value rests on elemental Mn, and a hybrid is poorly suited to a magnetic metal.", "r²SCAN": {"program": "VASP, shifted towards our DFT code", "charge": 1, "energy_eV": 3.11}, "HSE06": {"program": "our DFT code", "charge": 1, "energy_eV": 2.4, "by_charge_with_fermi_level_at_valence_band_top_eV": {"+1": 0.73, "0": 2.96, "−1": 6.24}}, "rev-vdW-DF2": {"program": "VASP, shifted towards our DFT code", "charge": 1, "energy_eV": 3.85}, "agreement": {"on_the_sign": "they agree", "spread_eV": 1.45, "spread_as_percent_of_the_mean_size": 46}}, "explaining_quantities": {"about": "These are for the first supercell, and the charges that came out stable, except those whose energy is only an estimate. Each functional relaxes from the last one's structure, and stops once it's predicted to gain under 8 meV more (16 in r²SCAN, after its first step), so distances may be a few hundredths of an Å off its own minimum, or still the last one's. One k-point can split bonds that should be equal, by as much as 6% for a soft centre in a narrow gap, and so a splitting of that size doesn't show a real distortion. A guest's move off its site may be false too. Orbitals are Kohn–Sham ones at the supercell's one k-point, which misses the band edges, and count from that functional's own valence-band top with no correction for the cell's charge, so they aren't transition levels. The nearest atoms needn't all be bonded.", "host_band_edges_on_r²SCAN's_structure_with_the_mean_potentials_aligned": {"r²SCAN": {"valence_band_top_eV": 0.0, "conduction_band_bottom_eV": 2.18}, "HSE06": {"valence_band_top_eV": -0.72, "conduction_band_bottom_eV": 2.58}}, "r²SCAN": {"moments_and_shares": "within VASP's atomic spheres", "nearest_atoms_of_the_replaced_atom_Å": {"O": [2.8, 2.8, 2.81, 2.81, 2.81, 2.81, 2.81, 2.81, 2.91, 2.91, 2.92, 2.92]}, "by_charge": {"+2": {"nearest_atoms_Å": {"O": [1.81, 1.82, 1.89, 1.89, 3.15, 3.16, 3.18], "Ti": [3.04, 3.05, 3.05, 3.06], "Ba": [3.05]}, "guest_off_its_site_Å": 1.26, "largest_move_of_a_host_atom_Å": 0.3, "the_cell's_moment_μB": 3, "moment_on_the_guest_μB": 3.2, "highest_filled_orbital": {"eV": -0.46, "percent_on_the_guest": 8}, "lowest_empty_orbital": {"eV": -0.25, "percent_on_the_guest": 39}}, "+1": {"nearest_atoms_Å": {"O": [1.89, 1.91, 3.17, 3.2, 3.2], "Ba": [3.0], "Ti": [3.01, 3.01, 3.02, 3.03]}, "guest_off_its_site_Å": 1.3, "largest_move_of_a_host_atom_Å": 0.22, "the_cell's_moment_μB": 4, "moment_on_the_guest_μB": 3.64, "highest_filled_orbital": {"eV": -0.32, "percent_on_the_guest": 23}, "lowest_empty_orbital": {"eV": 2.48, "percent_on_the_guest": 60}}}}, "HSE06": {"moments_and_shares": "Hirshfeld's and Voronoi's, in our DFT code", "nearest_atoms_of_the_replaced_atom_Å": {"O": [2.78, 2.79, 2.79, 2.79, 2.81, 2.81, 2.82, 2.82, 2.93, 2.93, 2.93, 2.94]}, "by_charge": {"+1": {"nearest_atoms_Å": {"O": [1.88, 1.88, 1.89, 1.89, 3.22, 3.25, 3.25], "Ba": [2.99], "Ti": [3.0, 3.01, 3.02, 3.02]}, "guest_off_its_site_Å": 1.35, "largest_move_of_a_host_atom_Å": 0.23, "the_cell's_moment_μB": 4, "moment_on_the_guest_μB": 3.67, "highest_filled_orbital": {"eV": -0.42, "percent_on_the_guest": 2}, "lowest_empty_orbital": {"eV": 3.77, "percent_on_the_guest": 0}}, "0": {"nearest_atoms_Å": {"O": [2.13, 2.14, 2.15, 2.16, 2.98, 3.0, 3.02, 3.03], "Ti": [3.08, 3.1, 3.1, 3.13]}, "guest_off_its_site_Å": 0.92, "largest_move_of_a_host_atom_Å": 0.12, "the_cell's_moment_μB": 5, "moment_on_the_guest_μB": 4.58, "highest_filled_orbital": {"eV": 0.59, "percent_on_the_guest": 38}, "lowest_empty_orbital": {"eV": 3.81, "percent_on_the_guest": 0}}, "-1": {"nearest_atoms_Å": {"O": [2.12, 2.14, 2.14, 2.15, 2.96, 2.99, 3.02, 3.04], "Ti": [3.09, 3.1, 3.1, 3.11]}, "guest_off_its_site_Å": 0.92, "largest_move_of_a_host_atom_Å": 0.12, "the_cell's_moment_μB": 6, "moment_on_the_guest_μB": 4.57, "highest_filled_orbital": {"eV": 2.38, "percent_on_the_guest": 0}, "lowest_empty_orbital": {"eV": 3.8, "percent_on_the_guest": 0}}}}, "DD-RSH-CAM": {"moments_and_shares": "Hirshfeld's and Voronoi's, in our DFT code", "nearest_atoms_of_the_replaced_atom_Å": {"O": [2.78, 2.79, 2.79, 2.79, 2.81, 2.82, 2.82, 2.82, 2.93, 2.93, 2.93, 2.94]}, "by_charge": {"+2": {"nearest_atoms_Å": {"O": [1.84, 1.87, 1.87, 1.93, 3.17, 3.19, 3.22], "Ti": [2.97, 2.98, 3.14, 3.16], "Ba": [3.04]}, "guest_off_its_site_Å": 1.31, "largest_move_of_a_host_atom_Å": 0.3, "the_cell's_moment_μB": 3, "moment_on_the_guest_μB": 3.77, "highest_filled_orbital": {"eV": -0.44, "percent_on_the_guest": 0}, "lowest_empty_orbital": {"eV": 1.87, "percent_on_the_guest": 4}}, "+1": {"nearest_atoms_Å": {"O": [1.88, 1.88, 1.89, 1.89, 3.24, 3.26, 3.27], "Ba": [2.97], "Ti": [3.0, 3.01, 3.02, 3.02]}, "guest_off_its_site_Å": 1.37, "largest_move_of_a_host_atom_Å": 0.23, "the_cell's_moment_μB": 4, "moment_on_the_guest_μB": 3.79, "highest_filled_orbital": {"eV": -0.43, "percent_on_the_guest": 0}, "lowest_empty_orbital": {"eV": 4.75, "percent_on_the_guest": 0}}, "0": {"nearest_atoms_Å": {"O": [2.13, 2.14, 2.16, 2.16, 2.98, 3.0, 3.02, 3.03], "Ti": [3.08, 3.1, 3.1, 3.13]}, "guest_off_its_site_Å": 0.91, "largest_move_of_a_host_atom_Å": 0.12, "the_cell's_moment_μB": 5, "moment_on_the_guest_μB": 4.65, "highest_filled_orbital": {"eV": 0.15, "percent_on_the_guest": 22}, "lowest_empty_orbital": {"eV": 4.8, "percent_on_the_guest": 0}}, "-1": {"nearest_atoms_Å": {"O": [2.13, 2.14, 2.15, 2.16, 2.96, 2.98, 3.02, 3.04], "Ti": [3.09, 3.1, 3.1, 3.11]}, "guest_off_its_site_Å": 0.91, "largest_move_of_a_host_atom_Å": 0.13, "the_cell's_moment_μB": 6, "moment_on_the_guest_μB": 4.65, "highest_filled_orbital": {"eV": 1.75, "percent_on_the_guest": 0}, "lowest_empty_orbital": {"eV": 4.75, "percent_on_the_guest": 0}}}}}, "structure": {"host": {"relaxed_in": "r²SCAN", "relaxed_by": "our DFT code", "cell": {"a": 3.972, "c": 4.113}, "sites": [["Ba", "1a", 0, 0, 0], ["Ti", "1b", 0.5, 0.5, 0.4818], ["O", "1b", 0.5, 0.5, 0.0394], ["O", "2c", 0.5, 0, 0.5223]], "starting_structure": "a measured one from the Crystallography Open Database"}, "defect_in_r²SCAN": {"supercell_vectors_Å": [[-3.972, -7.944, -4.113], [3.972, -7.944, 4.113], [-7.944, 3.972, 4.113]], "the_16_nearest_atoms_from_the_guest_by_charge_Å": {"+2": [["O", -1.72, 0.01, -0.56], ["O", 1.73, 0.0, -0.56], ["O", 0.0, -1.82, -0.53], ["O", 0.01, 1.82, -0.52], ["Ti", 2.05, 2.1, -0.82], ["Ba", 0.02, 0.01, -3.05], ["Ti", -2.04, -2.1, -0.84], ["Ti", 2.07, -2.09, -0.83], ["Ti", -2.06, 2.11, -0.83], ["O", -2.01, -2.0, 1.36], ["O", 2.01, -2.01, 1.39], ["O", 2.03, 2.01, 1.39], ["O", -2.02, 2.02, 1.39], ["O", 1.95, 1.97, -2.63], ["O", -1.94, -1.95, -2.67], ["O", -1.94, 1.96, -2.66]], "+1": [["O", -1.82, 0.01, -0.53], ["O", 0.0, -1.82, -0.53], ["O", 0.01, 1.83, -0.52], ["O", 1.83, 0.0, -0.52], ["Ba", 0.01, 0.01, -3.0], ["Ti", -2.04, -2.06, -0.81], ["Ti", 2.05, 2.06, -0.79], ["Ti", -2.06, 2.07, -0.81], ["Ti", 2.08, -2.05, -0.8], ["O", -2.0, -2.01, 1.42], ["O", -2.01, 2.02, 1.45], ["O", 2.02, -2.02, 1.44], ["O", 2.03, 2.02, 1.44], ["O", 1.97, 1.97, -2.61], ["O", -1.95, -1.95, -2.65], ["O", -1.95, 1.96, -2.64]]}}}, "notes": {"on all the methods": ["By its imaginary polar vibration the perfect crystal would distort at 0 K, and these numbers are for the undistorted form.", "Charges from +3 to −1 were calculated, in a supercell of 60 atoms whose images lie 9.8 Å apart. There, at one mean-value k-point, away from Γ, VASP relaxed 62 defect structures with PBEsol, and then, with r²SCAN, the best at each charge that the defect held. A relaxation stops, often at its first step in the second functional, once it is predicted to gain under 4 meV more in the first or 8 meV in the second (16 after its first step), and that gain is counted. One that runs out of steps may have up to 50 meV left. The size correction (after Kumagai and Oba) uses a static permittivity taken as 21 to over 200 by axis. In our DFT code's perturbation theory with r²SCAN a polar vibration is imaginary, at 130i cm⁻¹, so the crystal has no static permittivity of its own, and that vibration is taken as real and very soft. Of the structures in PBEsol, 24 began from random distortions, at charges of +2 and +1. Where PBEsol left other forms near the best there, the lowest few were relaxed in r²SCAN too. Last, one in PBEsol began from the best structure of a nearby charge. That stage found no clearly lower state that is counted.", "With r²SCAN, VASP also ran the states that are stable or nearly so in a larger supercell, of 130 atoms whose images lie 12.6 Å apart, but at a charge of +2, a carrier that was held in the first cell didn't stay localised there by our test, which can be too strict. So they all keep the first cell's energies, of which that state's is less sure than usual.", "Only the nearest neighbours are listed, so longer bonds may be left out.", "Every value leaves out spin–orbit coupling, which in r²SCAN hardly changes the host's gap.", "The host was relaxed with its symmetry kept. On a coarser k-mesh that both codes took, VASP's gap with the supercell's PAW files differs from our DFT code's in HSE06 by −0.095 eV (−2.9%), and in DD-RSH-CAM by −0.104 eV (−2.4%). The conduction-band bottom is set by our DFT code's gap, so depths below it from VASP's cells would change by as much against VASP's own.", "DD-RSH-CAM's share of exact exchange comes from the electronic permittivity in r²SCAN, and wasn't made self-consistent. Fitted to the screening in the random-phase approximation on r²SCAN's bands, its inverse range is 1.45 Å⁻¹.", "The search can still miss a lower structure. In 91 settled defects of a random sample, twelve further random starting structures at each charge that they held lowered the least energy at some Fermi level by over 0.1 eV in 11, in r²SCAN's first supercell. The median of those falls was 0.4 eV (17% of the gap), and the largest 1.9 eV. Counting unstable charges too, 27 of 424 states fell by over 0.1 eV. This record's values include no such further random structures.", "To scale any error here, 0.1 eV is 3% of this crystal's gap in HSE06. The tests and other runs of ours that the methods' notes cite mostly used earlier builds of the programs."], "on r²SCAN": ["At a charge of −1, HSE06's search found another spin lower, by up to 1.20 eV. That may not have been run or counted in r²SCAN, so its energy there may be too high, and a level wrong or missing.", "Aligned by the mean electrostatic potential, HSE06's valence-band top lies 0.73 eV below r²SCAN's, and its conduction-band bottom 0.40 eV above r²SCAN's, whose gap is 2.18 eV with the supercell's settings. Unless it is said below, a deep level stays put while those edges move, so its depth changes by that edge's shift.", "The level (+1/0) isn't given: a further electron may well be held like the one before it, but this method can't show how deeply. It isn't known whether the defect can turn negative.", "At a charge of +2, with three unpaired electrons and 82% of the atoms' spin on one Mn, it has 4 O at 1.81 to 1.89 Å, where Ba had 12 O at 2.79 to 2.93 Å (of which 8 O are now 3.15 to 3.95 Å away), and lies 1.3 Å off the site. At a charge of +1, with four unpaired electrons and 96% of the atoms' spin on one Mn, it has 4 O at 1.90 Å, where Ba had 12 O at 2.79 to 2.93 Å (of which 8 O are now 3.17 to 4.00 Å away), and lies 1.3 Å off the site.", "The following capture's numbers are only for information, and aren't settled, since a carrier didn't stay localised in the larger supercell. At a charge of +2 the defect can capture an electron from the conduction-band bottom, which frees 2.97 eV. The atoms then move, by 1.2 amu^½ Å in mass-weighted distance, and give 0.68 eV to phonons, so the emission peaks at 2.29 eV. Of that relaxation, 0.35 eV is the correction for the cell's size, mostly for the ions' polarisation beyond it. The motion and its forces are only those within the cell. By the forces that set off that motion, the phonons' mean energy is 72 meV, and so the Huang–Rhys factor is 9.4. That makes the band 0.52 eV wide at half its height in the cold, and 0.55 eV at 300 K. The two states' parabolas cross 1.9 eV up, which is the classical barrier to capture without light. Any error in HSE06's gap passes into these energies.", "Where Mn has a partly filled d or f shell, its levels are less sure, since r²SCAN misplaces such a shell. At a charge of 0 a state with three unpaired electrons lay lowest in PBEsol, but had some of its charge in a band. So the one that was kept, with one unpaired electron, may be an excited state, and that charge more stable than it seems.", "These further numbers aren't settled. By r²SCAN's own states, at +3, +2, +1, 0 and −1, (+1/0) lies 1.13 eV inside the conduction band.", "These numbers aren't settled, and are only for information. With the Fermi level at the valence-band top, the formation energy came out at 2.04 eV or less at a charge of 0. A bound isn't a run's energy, but that of the next charge with a weakly bound carrier added.", "No formation energy is given at a charge of −1, where the spin that lay lowest in PBEsol had some of its charge in a band, so that the one that was kept may be an excited state.", "O₂ is taken as no richer than at 1000 K and 1 bar, and all else is at 0 K. With the Fermi level less than 1.27 eV above the valence-band top its energy is below zero, so it would form until it had pushed the Fermi level back.", "The level (+2/+1) lies inside r²SCAN's own valence band, and would leave the gap if it moved with that edge to HSE06's. By this method, the last hole at a charge of +2 is bound hardly more deeply, if at all, than one that traps itself in the perfect crystal, which gains perhaps 0.20 eV with its self-interaction avoided. So it may belong or pass to the host, and that charge may not be stable. In such a compound of Ti, HSE06's gap may be too wide as well as too narrow, and the levels' depths err with it. The edges' error also passes into the formation energies of charged states, and of those with a shallow or localised carrier.", "The chemical potentials rest on energies at 0 K in r²SCAN, by our DFT code, of the elements, the host and any competing phases, each relaxed within its symmetry and searched for lower magnetic states in small cells. Those phases were picked from lists of known and predicted crystals by earlier calculations and learned potentials' estimates, so one may have been missed. Unmeasured cells that seem to be only the host with a little of the guest weren't counted.", "The formation energy depends only on the difference between the two chemical potentials, and other pairs may give the same."], "on HSE06": ["Our DFT code then relaxed the perfect cell and seven of the defect's structures in HSE06, on the same lattice. The perfect cell's atoms moved by up to 0.03 Å, which gained 0.16 eV, and the defect's structures were given the same moves beforehand. The valence-band top and the gap of 3.35 eV are HSE06's by our DFT code for the crystal's own cell, whose atoms were relaxed likewise, but on a k-mesh and with its symmetry kept. That widened the gap by 0.04 eV.", "At each structure's end our DFT code searched for a lower electronic state, with the net spin free. The atoms were held in that search, so it can miss a state that is lower only once they have moved. At a charge of 0 the state that counts is that search's, with five unpaired electrons, and lies 2.28 eV below the state with one unpaired electron from which the search began, which is part of its gain on relaxing. At a charge of −1 the state that counts is that search's, with six unpaired electrons, and lies 1.20 eV below the state with four unpaired electrons from which the search began, which is part of its gain on relaxing.", "At a charge of +2 the defect was also relaxed from the structure and spin that it has in DD-RSH-CAM, which gave no clearly lower state that it holds tightly.", "As the Fermi level rises through the gap, the defect's charge goes from +1 to 0, then −1. (+1/0) lies 2.23 eV above the valence-band top and 1.12 eV below the conduction-band bottom. (0/−1) lies 3.28 eV above the valence-band top and 0.07 eV below the conduction-band bottom.", "Counting from the valence-band top, the study from r²SCAN's energies, in HSE06's gap of 3.31 eV on r²SCAN's structure, has (+2/+1) at 0.34 eV; (+1/0) not settled.", "At a charge of +1, with four unpaired electrons and 92% of the atoms' spin on one Mn, it has 4 O at 1.89 Å, where Ba had 12 O at 2.78 to 2.94 Å (of which 8 O are now 3.22 to 4.05 Å away), and lies 1.3 Å off the site. At a charge of 0, with five unpaired electrons and 92% of the atoms' spin on one Mn, it has 6 O at 2.13 to 3.00 Å, where Ba had 12 O at 2.78 to 2.94 Å (of which 6 O are now 3.02 to 3.71 Å away), and lies 0.9 Å off the site. At a charge of −1, with six unpaired electrons and 76% of the atoms' spin on one Mn, it has 6 O at 2.12 to 2.99 Å, where Ba had 12 O at 2.78 to 2.94 Å (of which 6 O are now 3.02 to 3.73 Å away), and lies 0.9 Å off the site.", "The defect's own relaxation in HSE06 gained 0.10 eV at +2, 0.04 eV at +1, 2.31 eV at 0 and 1.47 eV at −1.", "At a charge of 0 the defect can capture a hole from the valence-band top, which frees 2.23 eV. The atoms then move, by 4.0 amu^½ Å in mass-weighted distance, and give 1.97 eV to phonons, so the emission peaks at 0.26 eV. Of that relaxation, 0.37 eV is the correction for the cell's size, mostly for the ions' polarisation beyond it. The motion and its forces are only those within the cell. By the forces that set off that motion, the phonons' mean energy is 41 meV, and so the Huang–Rhys factor is 49. That makes the band 0.67 eV wide at half its height in the cold, and 0.82 eV at 300 K. The two states' parabolas cross 0.01 eV up, which is the classical barrier to capture without light. Any error in HSE06's gap passes into these energies. Stiff modes rule the phonons' mean energy, so the Huang–Rhys factor is a lower bound. This isn't the light of a transition within Mn's own d or f shells, which wasn't calculated. By these energies so much of what the capture frees goes to phonons that it would hardly give light, so its peak and width are only for information. This hybrid's light, as it's calculated here, wasn't checked against measurement.", "Where Mn has a partly filled d or f shell, its levels are less sure, since its starting structures and spins come from semilocal functionals, and a hybrid too can misplace such a shell.", "The level (0/−1) lies so near the conduction-band bottom that the charge −1 may not be stable. In such a compound of Ti, HSE06's gap may be too wide as well as too narrow, and the levels' depths err with it."], "on DD-RSH-CAM": ["Our DFT code then relaxed the perfect cell and seven of the defect's structures in DD-RSH-CAM, on the same lattice. The perfect cell's atoms moved by up to 0.04 Å, which gained 0.24 eV, and the defect's structures were given the same moves beforehand. The valence-band top and the gap of 4.31 eV are DD-RSH-CAM's by our DFT code for the crystal's own cell, whose atoms were relaxed likewise, but on a k-mesh and with its symmetry kept. That widened the gap by 0.05 eV. DD-RSH-CAM's share of exact exchange falls from 100% at short range to 18% at long range, which is the inverse of the crystal's electronic permittivity, and is half way between at 0.3 Å. Where a band edge is made of d levels whose shell isn't full, DD-RSH-CAM's gap can be far too wide: by 1 to 3 eV in the monoxides from MnO to NiO (Liu et al., 2020, J. Phys.: Condens. Matter 32, 015502). In our tests it is 0.7 eV too wide in TiO₂, whose shell is empty, and in LiCoO₂, whose cobalt has no moment, it is 6.5 eV where HSE06 gives 4.2.", "At each structure's end our DFT code searched for a lower electronic state, with the net spin free. The atoms were held in that search, so it can miss a state that is lower only once they have moved. At a charge of 0 the state that counts is that search's, with five unpaired electrons, and lies 3.12 eV below the state with one unpaired electron from which the search began, which is part of its gain on relaxing. At a charge of −1 the state that counts is that search's, with six unpaired electrons, and lies 2.10 eV below the state with four unpaired electrons from which the search began, which is part of its gain on relaxing.", "At a charge of +2 the defect was also relaxed from the structure and spin that it has in HSE06, which gave no clearly lower state that it holds tightly.", "As the Fermi level rises through the gap, the defect's charge goes from +2 to +1, then 0, then −1. (+2/+1) lies 0.24 eV above the valence-band top and 4.07 eV below the conduction-band bottom. (+1/0) lies 2.25 eV above the valence-band top and 2.07 eV below the conduction-band bottom. (0/−1) lies 3.56 eV above the valence-band top and 0.76 eV below the conduction-band bottom.", "Counting from the valence-band top, the study from r²SCAN's energies, in HSE06's gap of 3.3 eV, has (+2/+1) at 0.34 eV; (+1/0) not settled. That puts (+2/+1) 2.97 eV below HSE06's conduction-band bottom.", "At a charge of +2, with three unpaired electrons and 77% of the atoms' spin on one Mn, it has 4 O at 1.84 to 1.93 Å, where Ba had 12 O at 2.77 to 2.95 Å (of which 8 O are now 3.17 to 4.04 Å away), and lies 1.3 Å off the site. At a charge of +1, with four unpaired electrons and 95% of the atoms' spin on one Mn, it has 4 O at 1.88 Å, where Ba had 12 O at 2.77 to 2.95 Å (of which 8 O are now 3.24 to 4.06 Å away), and lies 1.4 Å off the site. At a charge of 0, with five unpaired electrons and 93% of the atoms' spin on one Mn, it has 6 O at 2.13 to 3.00 Å, where Ba had 12 O at 2.77 to 2.95 Å (of which 6 O are now 3.02 to 3.70 Å away), and lies 0.9 Å off the site. At a charge of −1, with six unpaired electrons and 77% of the atoms' spin on one Mn, it has 6 O at 2.13 to 2.98 Å, where Ba had 12 O at 2.77 to 2.95 Å (of which 6 O are now 3.02 to 3.72 Å away), and lies 0.9 Å off the site.", "The defect's own relaxation in DD-RSH-CAM gained 0.43 eV at +2, 0.05 eV at +1, 3.30 eV at 0 and 2.76 eV at −1.", "At a charge of 0 the defect can capture a hole from the valence-band top, which frees 2.25 eV. The atoms then move, by 4.1 amu^½ Å in mass-weighted distance, and give 1.94 eV to phonons, so the emission peaks at 0.31 eV. Of that relaxation, 0.37 eV is the correction for the cell's size, mostly for the ions' polarisation beyond it. The motion and its forces are only those within the cell. By the forces that set off that motion, the phonons' mean energy is 37 meV, and so the Huang–Rhys factor is 52. That makes the band 0.63 eV wide at half its height in the cold, and 0.80 eV at 300 K. The two states' parabolas cross 0.01 eV up, which is the classical barrier to capture without light. Any error in DD-RSH-CAM's gap passes into these energies. Stiff modes rule the phonons' mean energy, so the Huang–Rhys factor is a lower bound. This isn't the light of a transition within Mn's own d or f shells, which wasn't calculated. By these energies so much of what the capture frees goes to phonons that it would hardly give light, so its peak and width are only for information. This hybrid's light, as it's calculated here, wasn't checked against measurement.", "Where Mn has a partly filled d or f shell, its levels are less sure, since its starting structures and spins come from semilocal functionals, and a hybrid too can misplace such a shell. That near the valence-band top, and at so high a charge, (+2/+1) may not lie in the gap at all, given the error of the correction for the cell's size.", "In the study in r²SCAN, the last hole at a charge of +2 is bound hardly more deeply, if at all, than one that traps itself in the perfect crystal, which gains perhaps 0.20 eV with its self-interaction avoided. So it may belong or pass to the host, and that charge may not be stable.", "The search can miss holes that are trapped on separate anions, and the hybrid was given a further start for them only where its notes say so, on one choice of atoms. So a state with several holes may lie lower than any here, by some tenths of an eV or more, which would move or add levels on the valence band's side."]}, "run_times": ["HSE06 single point, with a search for lower states, in our DFT code (60 atoms): 20 s on one H200.", "HSE06 relaxation, with a search for lower states, in our DFT code (60 atoms): 17 s on one H200.", "HSE06 band edges of the host in our DFT code (5 atoms): 8 s on 16 vCPUs (AMD EPYC).", "HSE06 relaxation of the host's own cell in our DFT code (5 atoms): 14 s on 8 vCPUs (AMD EPYC).", "HSE06 band edges of the host in our DFT code (5 atoms): 40 s on 8 vCPUs (Intel Xeon).", "HSE06 relaxation, with a search for lower states, in our DFT code, 7 runs (60 atoms): 872 to 2,868 s each on 8 vCPUs (AMD EPYC, Intel Xeon).", "DD-RSH-CAM single point, with a search for lower states, in our DFT code (60 atoms): 43 s on one H200.", "DD-RSH-CAM relaxation, with a search for lower states, in our DFT code (60 atoms): 17 s on one H200.", "DD-RSH-CAM band edges of the host in our DFT code (5 atoms): 9 s on 16 vCPUs (AMD EPYC).", "DD-RSH-CAM relaxation of the host's own cell in our DFT code (5 atoms): 21 s on 8 vCPUs (AMD EPYC).", "DD-RSH-CAM band edges of the host in our DFT code (5 atoms): 21 s on 8 vCPUs (AMD EPYC).", "DD-RSH-CAM relaxation, with a search for lower states, in our DFT code, 7 runs (60 atoms): 2,649 to 9,750 s each on 8 vCPUs (AMD EPYC, Intel Xeon).", "HSE06 single point, with a search for lower states, in our DFT code (60 atoms): 297 s on 8 vCPUs (AMD EPYC).", "DD-RSH-CAM single point, with a search for lower states, in our DFT code (60 atoms): 710 s on 8 vCPUs (AMD EPYC).", "HSE06 single point of a reference in our DFT code, 2 runs (1 to 29 atoms): 19 to 1,838 s each on 8 vCPUs (AMD EPYC).", "r²SCAN single point, with a search for lower states, in our DFT code, 3 runs (60 atoms): 31 to 150 s each on 8 vCPUs (AMD EPYC, Intel Xeon).", "r²SCAN single point of a reference in our DFT code, 2 runs (1 to 29 atoms): 2 to 104 s each on 8 vCPUs (AMD EPYC)."]}